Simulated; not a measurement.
{"formula": "Ba2NiWO6", "space_group": "Fm-3m", "property": "relaxed structure and ground state", "method": {"name": "MS2", "program": "VASP 6.6.1", "in_general": "The crystal is relaxed with density functional theory in VASP, a plane-wave PAW code, using MS2, a meta-GGA functional, with spin. DFT starts from a learned potential's guess (PET-MAD or PET-OMat) where that lies near the starting structure, and from the starting structure too where the guess goes far. A few collinear magnetic orders are tried wherever a moment survives, and the relaxation keeps the starting symmetry unless such an order lowers it. All this is at 0 K, for perfectly ordered crystals, without zero-point energy, spin–orbit coupling, a Hubbard U or long-range dispersion forces. VASP gives the energies, forces and stresses, and our own optimiser moves the atoms and the cell, with the stress corrected for the finite cutoff. In our tests, runs on one structure settled in states up to 0.17 eV per atom apart, and volumes were up to 8% too small."}, "values": {"volume_Å3_per_atom": 13.03, "density_g_per_cm3": 7.81, "formation_energy_eV_per_atom": -2.473, "band_gap_eV": 3.09, "least_direct_gap_eV": 3.09, "magnetic_order": "antiferromagnetic", "net_spin_moment_μB_per_formula_unit": 0.0, "largest_atomic_spin_moment_μB": 1.66}, "structure": {"cell": {"a": 8.048}, "sites": [["Ba", "8c", 0.25, 0.25, 0.25], ["Ni", "4a", 0, 0, 0], ["W", "4b", 0.5, 0.5, 0.5], ["O", "24e", 0.2605, 0, 0]], "relaxed_in": "MS2", "starting_structure": "a measured one from the Crystallography Open Database", "before_relaxation": {"space_group": "Fm-3m", "cell": {"a": 8.064}, "sites": [["Ba", "8c", 0.25, 0.25, 0.25], ["Ni", "4a", 0, 0, 0], ["W", "4b", 0.5, 0.5, 0.5], ["O", "24e", 0.253, 0, 0]]}}, "measured": ["Measured at an unlisted temperature: a = 8.064 Å (Nomura and Kawakubo, Journal of the Physical Society of Japan 17, 1771, 1962; COD 1541639). The relaxed volume is 0.6% smaller. In the measured cell, the relaxed fractional coordinates put every atom within 0.06 Å of its measured place. One W atom's 6 nearest O in the measured crystal lie at a mean of 1.99 Å, and in the relaxed one the same atoms lie at a mean of 1.93 Å. Either the calculation or the measurement may be at fault, since published coordinates are often much less sure than the cell."], "notes_on_the_results": {"notes": ["Relaxed Ba₂NiWO₆: space group Fm-3m, 10 atoms in the primitive cell, 13.03 Å³ per atom, 7.81 g/cm³", "Neighbours: Ba has 12 O at 2.85 Å [BaO₁₂ cuboctahedron]. Ni has 6 O at 2.10 Å [NiO₆ octahedron]. W has 6 O at 1.93 Å [WO₆ octahedron]. O has 1 W at 1.93 Å, 1 Ni at 2.10 Å (W–O–Ni 180°) and 4 Ba at 2.85 Å. The shortest Ba–Ni distance is 3.48 Å and Ba–W 3.48 Å.", "Formation energy: −2.473 eV per atom, from bcc Ba (space group Im-3m), ferromagnetic fcc Ni (space group Fm-3m), bcc W (space group Im-3m) and O₂ molecules.", "Magnetism: antiferromagnetic, with no net moment. Spins are opposed in half of the Ni–Ni pairs at 5.69 Å and in all at 8.05 Å. The spins form alternating (111) layers, 4.6 Å apart. The moments within atomic spheres, whose radii are about 0.4 of each atom's shortest bond and so grow with it, are Ni ±1.66, O ±0.03 μB.", "This is the lowest state found from four collinear starts. On the structure relaxed from parallel spins, rougher runs with fewer k-points give the states these energies in meV per Ni, by the share of Ni–Ni pairs that are opposed: this order (half at 5.69 Å), −23; parallel, 0; 2/3 at 5.69 Å, +2.4; no moments, +1735. With the full k-points, and relaxed only where that promised a gain, this state lies 20 meV per Ni below parallel spins. Relaxing this order promised next to no gain, so its structure is the one to which the parallel start relaxed. In the list, the state at +1735 is a metal.", "Band gap (MS2): 3.09 eV, direct. That is in the zone of the magnetic cell, which is twice as large as the crystal's primitive cell and folds its bands."]}, "run_times": {"this_calculation": ["VASP, MS2 single point, 6 runs: from 3.8 min (10 atoms, 4×4×4 k-mesh, light settings) to 27 min (10 atoms, 6×6×6 k-mesh, spin-polarised) on 4 vCPUs (AMD EPYC), summing to 82 min.", "VASP, MS2 single point (20 atoms, 108 k-points, spin-polarised): 26 min on 16 vCPUs (AMD EPYC).", "The learned potential PET-OMat, finite-difference Hessian to precondition DFT's relaxation, 2 runs (10 atoms): 8 to 11 s each on 4 vCPUs (AMD EPYC).", "VASP, MS2 relaxation, 2 runs (10 atoms, 4×4×4 k-mesh, spin-polarised, 3 steps): 7.7 to 11 min each on 16 vCPUs.", "VASP, MS2 single point with band energies (20 atoms, 108 k-points, bands at 123 k-points, spin-polarised): 75 min on 16 vCPUs (AMD EPYC).", "Together these used 38 vCPU-hours."]}}